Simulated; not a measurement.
{"formula": "Sb6O5F8", "space_group": "P1", "property": "second-order optical susceptibility", "method": {"name": "r²SCAN perturbation theory to third order, for the electrons at low frequency with the ions held, on the structure from r²SCAN+rVV10", "program": "The DFT code, with our own scripts for the figures over directions", "known_error": "In our tests on 17 crystals with gaps over 1.5 eV in r²SCAN, a main entry was typically 15% from the one measured with infrared light and at worst 3 times it, in NaNO₂, and small entries were far rougher."}, "notes": ["The response has local fields but no excitons, and keeps r²SCAN's own gap, which is about 3.6 eV on its k-mesh, though a mesh can miss the band edges.", "d is half of χ⁽²⁾, in Voigt's notation with x along a and y in the plane of a and b. Symmetry, and Kleinman's at low frequency, gives the entries that aren't listed, and all change sign in the inverted crystal.", "A powder's d is Kurtz and Perry's root mean square over orientations, which ignores phase matching. The largest d is a size, without its sign.", "Miller's ratio is the powder's d over the cube of the mean linear susceptibility.", "The values leave out spin–orbit coupling.", "The remaining notes are on the crystal's structure and ground state.", "The gap in r²SCAN+rVV10 is typically 20 to 30% too narrow, by our tests."], "caution": "The crystal's structure or ground state is in some doubt; see the notes after the results.", "structure": {"cell": {"a": 4.159, "b": 5.947, "c": 13.111, "alpha": 83.32, "beta": 86.01, "gamma": 87.27}, "sites": [["Sb", "1a", 0, 0, 0], ["Sb", "1a", 0.0395, 1.0532, 0.2966], ["Sb", "1a", 0.4581, 0.4065, 0.8203], ["Sb", "1a", 0.5528, 0.3713, 0.142], ["Sb", "1a", 0.5599, 0.5384, 0.4972], ["Sb", "1a", 0.9662, 0.9947, 0.6958], ["O", "1a", 0.0618, 0.2623, 0.1582], ["O", "1a", 0.1014, 0.2141, 0.8782], ["O", "1a", 0.5921, 0.195, 0.722], ["O", "1a", 0.5546, 0.0978, 0.2433], ["O", "1a", 0.6017, 0.1884, 0.0221], ["F", "1a", 0.0708, 0.7775, 0.2305], ["F", "1a", 0.1358, 0.5195, 0.719], ["F", "1a", 0.0448, 0.5969, 0.4645], ["F", "1a", 0.5324, 0.8489, 0.4355], ["F", "1a", 0.6546, 0.8001, 0.6428], ["F", "1a", 0.588, 0.4421, 0.3608], ["F", "1a", 0.745, 0.8418, 0.9067], ["F", "1a", 1.0288, 0.1523, 0.5576]], "relaxed_in": "r²SCAN+rVV10", "starting_structure": "a calculated one from the Alexandria database"}, "values": {"powder_d_pm_per_V": 2.9, "largest_d_with_pump_and_harmonic_polarised_alike_pm_per_V": 5.09, "light_polarised_for_that_d": "at θ = 51° from z and φ = 3° from x", "d_pm_per_V": {"d11": 3.07, "d33": 2.71, "d22": -1.93, "d31": 1.7, "d32": 1.46, "d13": 1.11, "d14": 0.45, "d16": -0.34, "d23": -0.24, "d12": -0.21}, "refractive_indices_for_light_polarised": {"at θ = 83° from z and φ = −90° from x": 1.762, "at θ = 9° from z and φ = 54° from x": 1.796, "at θ = 85° from z and φ = 179° from x": 1.936}, "miller_ratio_pm_per_V": 0.22}, "ground_state": {"method": "r²SCAN+rVV10", "program": "dft", "energy_above_hull_meV_per_atom": 56, "magnetic_order": "none"}, "notes_on_the_results": {"notes": ["The remaining notes are on the crystal's structure and ground state.", "The crystal's relaxation moved far from the starting structure.", "Started from a learned potential's guess instead, DFT relaxes the crystal into another form, with space group P1 and 16.87 Å³ per atom, which is 11 meV per atom lower.", "Another structure of this formula, one from the Materials Project in space group P2_1/c, lies 21 meV per atom below the crystal."]}, "run_times": {"this_property": ["r²SCAN DFPT Raman tensors and χ⁽²⁾ with their ground state (19 atoms, 24 k-points, 105-point k-mesh for the density and further k-points of its own for the field's response): 8.5 min on 16 vCPUs (Intel Xeon)."]}}